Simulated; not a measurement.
{"formula": "GdI4", "space_group": "C2/m", "property": "effective masses", "method": {"name": "r²SCAN+rVV10 without spin–orbit coupling or phonons, as the bare bands' conductivity masses, averaged over each edge's carriers at 300 K", "program": "The DFT code and BoltzTraP2 26.3.1", "known_error": "We have no test on magnets or on bands as narrow as its holes', whose masses depend strongly on the functional, and whose real carriers often hop as small polarons."}, "notes": ["The layers lie in the ab plane.", "A carrier's mass is the harmonic mean over directions.", "The distance to the next band is the least at one k-point, among the states within 0.1 eV of the edge.", "Spin–orbit coupling on its heavy atoms can change the masses markedly.", "The moments are held in their order, which a real crystal may have lost at 300 K. Another order, even of nearly the same energy, can halve or double a heavy mass.", "Values are capped at 50 mₑ. A heavier mass is only rough, and the interpolation's noise can make it far too light.", "Coordinates of k are in the reciprocal axes of the conventional cell.", "The remaining notes are on the crystal's structure and ground state.", "The gap of a halide in r²SCAN+rVV10 is typically 25 to 35% too narrow, by our tests.", "With spin–orbit coupling a gap in r²SCAN+rVV10 is usually too narrow, so it needn't be nearer the real one than the gap without.", "r²SCAN+rVV10 can choose the wrong magnetic order, or give one to a crystal that really has none."], "caution": "The crystal's structure or ground state is in some doubt; see the notes after the results.", "structure": {"cell": {"a": 7.617, "b": 13.097, "c": 10.395, "beta": 101.83}, "sites": [["Gd", "4g", 0, 0.1684, 0], ["I", "4i", 0.107, 0, 0.8274], ["I", "4i", 0.3309, 0, 0.5174], ["I", "8j", 0.126, 0.327, 0.8248]], "relaxed_in": "r²SCAN+rVV10", "starting_structure": "a calculated one from the Open Quantum Materials Database"}, "values": {"electron_mass_mₑ": 1.4, "electron_masses_by_direction_mₑ": {"at 8° from a": 0.53, "at 8° from the normal to the ab plane": 3.8, "along b": "over 50"}, "electron_mass_within_layers_mₑ": 1.1, "electron_density_of_states_mass_mₑ": 3.9, "effective_density_of_conduction_states_at_300_K_per_cm3": 1.9e+20, "conduction_bottom_at": "zone-boundary point k = (0.5, 0.5, 0)", "distance_to_the_next_conduction_band_of_its_spin_eV": 0.57, "hole_mass_mₑ": 3.6, "hole_masses_by_direction_mₑ": {"at 3° from [10−1]": 1.6, "at 21° from [101]": 6.1, "along b": 26}, "hole_mass_within_layers_mₑ": 5.0, "hole_density_of_states_mass_mₑ": 5.4, "effective_density_of_valence_states_at_300_K_per_cm3": 3.2e+20, "valence_top_at": "near k = (0.49, 0, 0.03)", "distance_to_the_next_valence_band_of_its_spin_eV": 0.09}, "ground_state": {"method": "r²SCAN+rVV10", "program": "dft", "energy_above_hull_meV_per_atom": 71, "magnetic_order": "antiferromagnetic"}, "notes_on_the_results": {"notes": ["The conduction band comes within 0.02 eV of its bottom at a point near k = (0.49, 0, 0.03) too.", "Electrons, whose edge lies at the zone-boundary point k = (0.5, 0.5, 0): 0.53 mₑ at 8° from a, 3.77 at 8° from the normal to the ab plane and 770 along b, with a harmonic mean of 1.40. Within the layers the mass runs from 0.54 mₑ along a to 770 along b, with a harmonic mean of 1.08, or 1.07 with the heavier counted as 50. Their band comes within 0.02 eV of that edge at a point near k = (0.49, 0, 0.03), where the gap counts as direct. Their density-of-states mass, with all bands and valleys, is 3.89 mₑ. At the edge's own wavevector, the next band of its spin lies 0.67 eV higher. Among the states within 0.1 eV of the edge, that vertical distance falls to about 0.57 eV.", "The remaining notes are on the crystal's structure and ground state.", "The crystal's relaxation moved far from the starting structure."]}, "run_times": {"this_property": ["r²SCAN+rVV10 single point with band energies, 7 runs (10 atoms, 81 k-points, spin-polarised): from 29 s (bands at 2 k-points) to 2.7 min (bands at 180 k-points) on 16 vCPUs, summing to 11 min.", "BoltzTraP2, band interpolation and Boltzmann transport (10 atoms, 8 bands, 649 irreducible k-points): 17 s on 4 vCPUs (AMD EPYC).", "Together these used 3.0 vCPU-hours."]}}